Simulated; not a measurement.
{"stack_from_the_bottom_up": "Cu(111) | Cu3Al(100)", "subject": "The electrical resistance and the adhesion of a clean, sharp join of two conductors, as at the floor of a via in a chip's wiring.", "series": ["Sharp joins with Cu(111) (what changes is the other conductor, and with it the match of the lattices)", "Sharp joins with Cu3Al(100) (what changes is the other conductor, and with it the match of the lattices)"], "method": {"structure": "Plane-wave PAW r²SCAN in our DFT code, at 0 K, with a smooth cutoff centred on 450 eV and no spin–orbit coupling. The slab has 40 atoms and 23 Å², with vacuum beyond it and a dipole correction. Its crystals share one plane lattice, at which each bulk was relaxed along the normal. Each lead's outer planes keep that bulk's spacing, and the upper ones move as one block. The rest was relaxed with 34 k-points in the plane and 0.2 eV of Gaussian smearing, without spin.", "search": "The learned potentials PET-MAD-XS and PET-MAD proposed forms, in 360 relaxations and short anneals. Those varied each crystal's translation and twin, and the number of each lead's atoms at its face (by whole formula units), which come from or go to its bulk. 2 of 2 independent searches ended within 0.01 J/m² of PET-MAD's lowest. r²SCAN relaxed 6 forms, and the lowest that kept both leads' crystals whole is given, whose start PET-MAD had put 0.02 J/m² over its own. The faces, their terminations and orientation, and the repeat were chosen, and not searched. The interfaces were kept sharp, so mixing and reaction weren't tried.", "resistance": "Landauer transmission at zero bias between two semi-infinite perfect crystals, from plane-wave PAW DFT in our DFT code, in r²SCAN, PBEsol and LAK (the meta-GGA of Lebeda, Aschebrock and Kümmel), all on one structure. The junction's potential comes from a slab of 84 atoms, with about 15 Å or more of each crystal, k-points that span 38 Å or more, a Gaussian smearing of 0.1 eV and no search for lower electronic states. Each crystal's potential comes from a bulk run of its own. The plane waves fade out smoothly around 450 eV in r²SCAN, 360 eV in PBEsol and 570 eV in LAK. The conductance per area, G, is averaged over the electrons' energies at 300 K, with the atoms at rest, and is summed over 200 inequivalent k-points in r²SCAN, on a fixed mesh of 22×18. With G₁ and G₂ the perfect crystals' ballistic conductances, the specific resistance is 1/G − (1/G₁ + 1/G₂)/2, a formula that takes the arriving electrons' directions to be randomised. 1 fΩ m² is 10⁻¹⁵ Ω m².", "adhesion": "The work of adhesion parts two materials. A bare lead is left with a perfect, pure face, for which any atoms come from or go to its bulk. Each half keeps the stack's plane lattice, and was shaken and relaxed by r²SCAN, with no search for reconstructions. The energies are single points with 74 k-points and 0.15 eV of smearing, extrapolated to none, each with a search for lower electronic states, which tries other magnetic orders in r²SCAN only. PBEsol and RPBE use r²SCAN's structures, scaled evenly to their own mean volume of the two leads."}, "checks_and_errors": {"resistance": "This method missed its lab check. On sharp joins of 27 pairs of elemental metals, the main method differed from the resistances measured in cold, mostly sputtered multilayers by a factor of 1.8 on average, with 16 too high, and several off by over threefold. A magnet counted by a quarter of the sum of its two spins' resistances. Without the 4 pairs that mix most in those samples the mean factor was 1.6. Where two pairs' measurements differ by over 75%, it ordered them rightly 83% of the time. Through a layer of h-BN it was many orders of magnitude under the one measurement, whose transferred sheet may not have been in clean contact. We found no usable measurement for a conducting liner, a residue or a compound's join. As a second code, SIESTA with TBtrans repeated 88 of our smaller junctions in PBEsol, on the same structures and by the same formula. Of those, 53 had a liner or residue, and 81 were drawn at random. It gave no result on 2 more. It hadn't finished 2 more. Our DFT code's whole resistance differed from SIESTA's by a median 1.9%, and by at most 17%.", "adhesion": "Works of adhesion missed our lab check, on 12 similar pairs, nearly all with Cu. Clean cells at 0 K differed from the measurements, most of which were made hot, by 99% of their size on average (10 too high).", "our_tests_of_these_stacks": "In 12 stacks, longer leads with refined k-points moved the resistance by under 4%, but by 9% through graphene. In eight, denser k-points moved the work by under 1%. Relaxing 4 Å more of each lead moved the work by up to 3%, and the resistance by up to 4% in six joins and by 5, 9 and 21% through three crystalline films. In 12 joins drawn at random, a search of twice the effort from another seed found a form over 0.01 J/m² lower once, by 0.02 J/m². Another orientation can change both values far more. ", "limits": "A real join is often rough, mixed or contaminated. A small repeat has no widely spaced misfit dislocations, and fixes the crystals' orientation and strain."}, "layers_in_r²SCAN": {"lower Cu": {"crystal": "fcc", "surface_cells": 4, "principal_strains_in_the_plane_percent": [1.1, 0.8], "strain_along_the_normal_percent": -0.7}, "upper Cu3Al": {"crystal": "space group Pmmn", "axes_of_its_indices_A": [4.2, 5.1, 4.5], "surface_cells": 1, "principal_strains_in_the_plane_percent": [-0.8, -1.1], "strain_along_the_normal_percent": 0.6, "least_angle_between_its_closest_rows_and_those_of_the_crystal_below_deg": 0}, "atoms_added_to_the_lower_and_the_upper_lead's_perfect_face": [0, 0]}, "resistance": {"by_method": {"r²SCAN": {"specific_resistance_fOhm_m2": 0.268, "conductance_per_fOhm_m2": 0.8409, "perfect_crystal's_ballistic_conductance_per_fOhm_m2": {"lower Cu": 1.11, "upper Cu3Al": 1.07}, "percent_of_channels_reflected": {"lower Cu": 23.9, "upper Cu3Al": 21.1}, "percent_that_must_reflect_for_want_of_a_channel_at_the_same_wavevector_of_this_cell": {"lower Cu": 9.0, "upper Cu3Al": 6.0}, "change_in_the_resistance_on_every_other_k_point_percent": 0.2}, "PBEsol": {"specific_resistance_fOhm_m2": 0.265, "conductance_per_fOhm_m2": 0.8429, "perfect_crystal's_ballistic_conductance_per_fOhm_m2": {"lower Cu": 1.1, "upper Cu3Al": 1.07}, "percent_of_channels_reflected": {"lower Cu": 23.7, "upper Cu3Al": 21.0}, "percent_that_must_reflect_for_want_of_a_channel_at_the_same_wavevector_of_this_cell": {"lower Cu": 9.0, "upper Cu3Al": 6.0}, "change_in_the_resistance_on_every_other_k_point_percent": 0.9}, "LAK": {"specific_resistance_fOhm_m2": 0.269, "conductance_per_fOhm_m2": 0.8416, "perfect_crystal's_ballistic_conductance_per_fOhm_m2": {"lower Cu": 1.11, "upper Cu3Al": 1.07}, "percent_of_channels_reflected": {"lower Cu": 23.9, "upper Cu3Al": 21.5}, "percent_that_must_reflect_for_want_of_a_channel_at_the_same_wavevector_of_this_cell": {"lower Cu": 8.0, "upper Cu3Al": 5.0}, "change_in_the_resistance_on_every_other_k_point_percent": 0.0}}, "range_across_methods_as_percent_of_their_mean": 1.7, "what_it_adds_to_a_via_of_10_by_10_nm_in_r²SCAN_ohm": 2.68, "specific_resistance_if_the_join_scattered_every_electron_at_random_from_r²SCAN's_leads_fOhm_m2": 0.921}, "adhesion": {"lower Cu | upper Cu3Al": {"work_of_adhesion_J_m2": {"r²SCAN": 3.05, "PBEsol": 3.19, "RPBE": 2.24}, "work_functions_of_the_parted_faces_in_r²SCAN_eV": {"lower half": 4.81, "upper half": 4.88}}}, "other_low_forms": [{"r²SCAN_energy_over_the_given_form_J_m2": 0.005, "r²SCAN_specific_resistance_fOhm_m2": 0.268}], "bonds_and_charges_in_r²SCAN": {"lower Cu | upper Cu3Al": {"spacing_of_the_two_first_layers_A": 2.08, "their_ranges_of_heights_A": [0.01, 0.02], "pairs_of_the_two_materials": {"Cu-Al": {"shortest_A": 2.56, "within_3.04_A": {"per_nm2": 13.3, "mean_A": 2.56}}, "Cu-Cu": {"shortest_A": 2.54, "within_3.17_A": {"per_nm2": 39.9, "mean_A": 2.54}}}, "atoms_at_the_interface": {"lower Cu": {"Cu": {"atoms": 4}}, "upper Cu3Al": {"Al": {"atoms": 1}, "Cu": {"atoms": 3}}}}, "the leads' deeper relaxed planes": {"lower Cu": {"Cu": {"atoms": 8}}, "upper Cu3Al": {"Al": {"atoms": 2}, "Cu": {"atoms": 6}}}}, "structure": {"about": "The relaxed slab. Its first 8 atoms and its next 8 are perfect crystal, which the lower and the upper lead continue.", "cell_A": [[4.4282, 0.0, 0.0], [0.0, 5.0977, 0.0], [0.0, 0.0, 32.0]], "atoms_A": [["Cu", 2.967, 0.0, 8.55], ["Cu", 0.753, 1.274, 8.55], ["Cu", 2.967, 2.549, 8.55], ["Cu", 0.753, 3.823, 8.55], ["Cu", 3.709, 1.274, 6.5], ["Cu", 1.495, 2.549, 6.5], ["Cu", 3.709, 3.823, 6.5], ["Cu", 1.495, 0.0, 6.5], ["Al", 3.693, 3.828, 23.091], ["Cu", 3.705, 1.279, 23.091], ["Cu", 1.476, 2.549, 23.091], ["Cu", 1.476, 0.009, 23.091], ["Al", 2.228, 1.279, 25.197], ["Cu", 2.217, 3.828, 25.197], ["Cu", 0.017, 2.558, 25.197], ["Cu", 0.017, 0.0, 25.197], ["Cu", 0.746, 1.276, 14.694], ["Cu", 2.961, 2.556, 14.698], ["Cu", 0.742, 3.825, 14.693], ["Cu", 2.962, -0.002, 14.699], ["Cu", 1.486, 2.549, 12.643], ["Cu", 3.699, 3.824, 12.638], ["Cu", 1.486, -0.001, 12.643], ["Cu", 3.696, 1.275, 12.643], ["Cu", 2.227, 3.829, 10.59], ["Cu", 0.014, 0.007, 10.592], ["Cu", 2.227, 1.28, 10.59], ["Cu", 0.014, 2.554, 10.592], ["Al", 2.221, 1.274, 16.789], ["Cu", 2.22, 3.822, 16.77], ["Cu", 0.008, 2.555, 16.766], ["Cu", 0.008, 5.087, 16.768], ["Al", 3.685, 3.825, 18.89], ["Cu", 3.699, 1.277, 18.885], ["Cu", 1.467, 2.551, 18.878], ["Cu", 1.467, 0.004, 18.878], ["Al", 2.232, 1.282, 20.98], ["Cu", 2.22, 3.83, 20.988], ["Cu", 0.022, 2.558, 20.99], ["Cu", 0.019, 0.002, 20.99]]}, "run_times": ["r²SCAN relaxation of a bulk crystal, in our DFT code (1 atoms): 5 s on 8 vCPUs (AMD EPYC).", "r²SCAN relaxation of a bulk crystal, in our DFT code (8 atoms): 21 s on 16 vCPUs (AMD EPYC).", "r²SCAN relaxation of the bulk crystals on their common plane lattice, in our DFT code (8 atoms): 26 s on 16 vCPUs (AMD EPYC).", "search for the stack's forms with the learned potentials PET-MAD-XS and PET-MAD, 2 runs (40 atoms): 128 to 233 s each on 16 vCPUs (AMD EPYC, Intel Xeon).", "r²SCAN relaxation of the stack, in our DFT code, 6 runs (40 atoms): 43 to 70 s each on 16 vCPUs (AMD EPYC).", "r²SCAN single point, in our DFT code, 4 runs (20 to 40 atoms): 104 to 1,043 s each on 16 vCPUs (AMD EPYC, Intel Xeon).", "r²SCAN relaxation of one of the parted halves, in our DFT code, 2 runs (20 atoms): 20 to 46 s each on 16 vCPUs (AMD EPYC, Intel Xeon).", "PBEsol relaxation of a bulk crystal, in our DFT code (1 atoms): 5 s on 8 vCPUs (AMD EPYC).", "PBEsol relaxation of a bulk crystal, in our DFT code (8 atoms): 45 s on 16 vCPUs (Intel Xeon).", "PBEsol single point, in our DFT code, 3 runs (20 to 40 atoms): 170 to 546 s each on 16 vCPUs (Intel Xeon).", "RPBE relaxation of a bulk crystal, in our DFT code (1 atoms): 5 s on 8 vCPUs (AMD EPYC).", "RPBE relaxation of a bulk crystal, in our DFT code (8 atoms): 24 s on 16 vCPUs (AMD EPYC).", "RPBE single point, in our DFT code, 3 runs (20 to 40 atoms): 155 to 485 s each on 16 vCPUs (Intel Xeon).", "r²SCAN transmission in our DFT code, 2 runs (84 atoms): 220 to 577 s each on 32 vCPUs (AMD EPYC, Intel Xeon).", "PBEsol transmission in our DFT code (84 atoms): 172 s on 32 vCPUs (AMD EPYC).", "LAK transmission in our DFT code (84 atoms): 235 s on 32 vCPUs (AMD EPYC)."]}